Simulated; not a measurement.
{"title": "Selective deposition: binding and first reactions of Ru(tmm)(CO)₃ [tricarbonyl(trimethylenemethane)ruthenium] on bare NiSi(010), in the setting Pnma, whose b is the shortest axis", "notation": "A star marks what is bound to the surface. tmm is trimethylenemethane and CO is carbonyl.", "series": [{"series": "Selective deposition: Ru(tmm)(CO)₃ [tricarbonyl(trimethylenemethane)ruthenium] on each surface", "what_changes": "the surface"}, {"series": "Selective deposition: each precursor on bare NiSi(010), in the setting Pnma, whose b is the shortest axis", "what_changes": "the precursor"}], "method": {"slab": "The slab was cut from the bulk crystal, with 5 atomic layers. The lowest 2 are held at the bulk's places. For this record DFT relaxed all but the 32 held atoms of the slab's 80 (Ni₄₀Si₄₀), in a periodic cell of 10.18 by 11.09 Å at 90° (1.13 nm²) that is 27.5 Å high.", "dft": "Plane-wave PAW DFT, with a cutoff of 540 eV (around which the plane waves fade out), a 3×3 mesh of k-points shifted from Γ by 0.5 and 0.5 of a step, Gaussian smearing of 0.2 eV and a dipole correction. Each gas is one molecule in a box, at the same cutoff. Structures were converged on r²SCAN+rVV10's own forces, to 0.03 eV/Å unless a doubt says otherwise, by our optimiser, in which a learned potential only chooses the next point. Each energy is then a single point with a search for lower electronic states, magnetic ones included. The values in optB88-vdW, rev-vdW-DF2 and RPBE are such single points on r²SCAN+rVV10's structures, and not those methods' own minima or saddles. RPBE has no dispersion term, so can put a state that dispersion binds, as it does a large adsorbed molecule, far too high.", "search_for_poses": "Poses of the whole molecule were proposed by the learned potential PET-MAD-S 1.6.0 and another learned potential, from 240 starts and by brief heating. DFT relaxed 7 of the lowest. The bound state is the lowest that stayed whole, of those and of the reactions' own starts, and a lower one may exist.", "search_for_reactions": "The sorts of reaction were chosen by rule, from the molecule's groups and the face's sites. Each was searched with the potential PET-MAD (PET-MAD-S 1.6, learned from r²SCAN without spin), with D3(BJ) added, from many docked starts at a few sites of each kind and from the lowest poses, by climbing from half-made bonds and by driving them. DFT followed the likeliest paths of the likeliest sorts, going by their tops and by how firmly their products are held. A product is its own path's, and a lower one may lie at another site. A saddle has a negative curvature in DFT, and was followed down on both sides. No barrier was searched for between the gas, the bound state and a path's own start. A lower path, or another reaction altogether, may exist.", "warnings": "The optimiser's points go through the program's interface for dynamics, which can warn of a trajectory's energy whenever the search jumps to an unrelated structure. A real change of electronic state at a given structure shows against its single point, and is then listed as a doubt.", "states": "All of these are r²SCAN+rVV10's, unless a key names another method. An atom's number is its place in the cell, and a bonded neighbour is any atom within about 1.3 times the sum of the covalent radii, which at a saddle can be a mere contact. Energies count from the surface before the step, with any arriving gas far away. An imaginary wavenumber is from DFT's curvature along a direction that the optimiser's model gave, so its size is a lower limit. Where a molecule has no bound empty level, its LUMO is a state of its box. A d band's centre is taken from 10 eV below the Fermi level to 5 eV above. The dipole is the whole cell's, and is positive where its positive end is on top. Lists of vibrations hold the other atoms still, and so can give a smaller imaginary one. Positions are those of the molecule and the atoms that hold it, with the vacuum along +z."}, "known_errors": ["This method's transition states missed our check against measurements: r²SCAN+rVV10 put 18 of 19, mostly of small molecules on silicon and metals, lower against the gas than experiments do, and was off by 0.38 eV on average (76% of their mean size, or 3.7 decades in a rate at 250 °C), and rev-vdW-DF2 by 0.30 eV (59%). A second check judged r²SCAN+rVV10's mean errors by pass marks that we fixed beforehand. Its measurements are mostly of small molecules, and its desorptions mostly of weakly bound ones, near 200 K. The 55 free-energy barriers to desorption from metals were 22% off, mostly too high, which passes, but is no better than guessing one value for all (rev-vdW-DF2 was 30% off, mostly too low, and misses). Without Au and Ag r²SCAN+rVV10's error is 32%, which would miss. The 31 on bare oxides and graphite were 18% off, which passes (rev-vdW-DF2 was 29% off, and misses). The 20 prefactors of desorption were 1.5 decades off, mostly too high, which only just passes, but is no better than guessing one value for all. The 16 free-energy barriers to a first reaction on metals were 26% off, mostly too low, which misses (rev-vdW-DF2 was 26% off, mostly too low, and misses). The 14 free-energy barriers to a layer's decomposition on metals were 51% off, mostly too high, which misses, and is no better than guessing one value for all (rev-vdW-DF2 was 50% off, and misses). The worst was four times too high, in a perfect layer that left its fragments no free site, and 3 more layers gave no value. The 10 chances that a precursor reacts at a collision were 4.2 decades off, too high in 8, which misses, and is no better than guessing one value for all (rev-vdW-DF2 was 4.0 decades off, too high in 8, and misses). About half of those references are our estimates from the dose that saturates a face, whereas the calculation is for its best site. The 12 chances that H₂ or CH₄ reacts at a collision with a metal were 1.6 decades off, too high in 12, which passes (rev-vdW-DF2 was 1.0 decades off, too high in 10, and passes). The 43 full layers' densities were 27% off, which misses. On metals the outcome was right for 42 of 43 molecules that react on heating, and 18 of 27 that leave whole, which misses. Another 5 of its slowest cases hadn't ended. No rate was checked for a precursor of Mo, Ru or Hf, on a native oxide, or for any precursor on a layer.", "In r²SCAN+rVV10, 39 bound states moved by 0.02 eV on average (1% of the binding), and by 0.2 eV at most. The tops of 34 fastest reactions moved by 0.11 eV (11% of the barrier): four were lower by 0.1 to 0.5 eV, and three were higher, the worst by 0.8 and 1.2 eV. Once a slower reaction's top fell by 0.5 eV, which made it the fastest. Both searches share their potentials and their rules for sites, so they can miss the same path.", "Outside the rates, energies are electronic ones, extrapolated to no smearing, with no zero-point, thermal or entropy terms and no spin–orbit coupling. They hold for this slab and coverage, and the slab's size wasn't varied for this case.", "The face is one ideal slab, without steps, defects or impurities other than any that its description names, and it carries one such molecule in each cell.", "These are calculated steps on ideal slabs, and no forecast of whether or where a film grows, even where the methods agree. A rule that we built on such steps called 22 of 50 published cases of selective deposition rightly (44%), where always saying “no selectivity” gets 25.", "The NiSi(010) slab isn't in its lowest form. The values here count from the slab as it was prepared, unless they say otherwise. We didn't test whether a state has taken a lower form."], "doubts": ["Some of these results are doubtful; see the notes after them."], "binding": {"value": {"quantity": "adsorption energy, which is negative where it binds. With its sign turned it's the barrier to desorption, if none lies in the way of adsorption", "eV": {"r²SCAN+rVV10": -1.98, "optB88-vdW": -1.59, "rev-vdW-DF2": -1.56, "RPBE": 0.27}, "agreement": "The slab's 3 methods with dispersion agree on the sign, and span 0.42 eV, or 21% of r²SCAN+rVV10's value. RPBE, without dispersion, has the opposite sign to r²SCAN+rVV10."}, "relaxed_poses_above_the_lowest_in_r²SCAN+rVV10_eV": "0.00, 0.53, 0.53, 0.54, 0.62, 0.63, 0.78. These are the relaxations' own energies, before any search for a lower magnetic state.", "held_by": "1 bond between its O and the face's Si, 1 bond between its C and the face's Ni, 2 bonds between its C and the face's Si and 1 bond between its Ru and the face's Si", "shortest_distances_Å": {"its O to the face's Si": 1.73, "its C to the face's Ni": 1.9, "its C to the face's Si": 1.99}, "its_most_stretched_bond": "Ru–C, by 24%", "states": {"the surface alone": {"bonded_neighbours_Å": {"Ni71": "Si57 2.19, Si73 2.22, Si63 2.25, Si80 2.33", "Si75": "Ni69 2.22, Ni67 2.34, Ni55 2.36, Ni51 2.36, Si63 2.46"}, "bader_charges_e": {"Ni71": -0.53, "Si75": 0.28}, "work_function_eV": 4.78, "d_band_centres_from_the_fermi_level_eV": {"Ni71": -2.07}, "dipole_e_Å": 0.1}, "the free molecule": {"bonded_neighbours_Å": {"Ru81": "C94 1.91, C92 1.91, C96 1.91, C83 2.08, C82 2.24, C85 2.24, C84 2.24", "C92": "O93 1.14, Ru81 1.91", "O97": "C96 1.14"}, "bader_charges_e": {"Ru81": 0.9, "C92": 1.01, "O97": -1.19}, "homo_lumo_gap_eV": {"r²SCAN+rVV10": 5.03}}, "the bound molecule": {"bonded_neighbours_Å": {"Ni71": "C92 1.90, Si73 2.33, Si57 2.33, Si63 2.41, Si80 2.43", "Si75": "O97 1.73, Ni69 2.26, Ni51 2.34, Ni55 2.39, Ni67 2.43, Si63 2.48", "Ru81": "C94 1.83, C96 1.93, C92 2.09, C83 2.16, C85 2.17, C82 2.44, Si73 2.95", "C92": "O93 1.17, Ni71 1.90, Ru81 2.09", "O97": "C96 1.32, Si75 1.73"}, "bader_charges_e": {"Ni71": -0.16, "Si75": 0.92, "Ru81": 0.78, "C92": 0.84, "O97": -1.41, "sum over the atoms from the gas": -1.85}, "work_function_eV": 4.46, "dipole_e_Å": 0.3}}, "vibrations": {"method": "r²SCAN+rVV10, harmonic, with imaginary wavenumbers written as negative", "moving_atoms": "C7H6O3RuSi3", "zero_point_energy_less_the_reactants_eV": -0.01, "wavenumbers_per_cm": [3220, 3200, 3118, 3109, 3073, 2969, 2057, 1877, 1540, 1488, 1419, 1402, 1325, 1144, 1135, 1092, 1030, 985, 963, 891, 872, 794, 758, 715, 699, 689, 658, 561, 548, 533, 525, 491, 454, 429, 412, 409, 399, 378, 353, 332, 325, 320, 308, 271, 260, 249, 239, 230, 220, 207, 194, 162, 120, 118, 104, 91, 72, 60, 56, 44]}, "positions_Å": "Ni51 5.12 1.67 11.26; Ni55 7.68 1.12 11.07; Si57 11.00 5.12 11.00; Si63 8.62 3.34 11.19; Ni67 7.56 4.93 12.46; Ni69 5.02 4.13 12.56; Ni71 10.07 4.18 12.92; Si73 11.84 2.67 12.79; Si75 6.72 2.66 12.63; Si79 9.10 0.18 12.76; Si80 9.31 6.45 12.48; Ru81 10.01 2.56 15.11; C82 12.00 3.56 16.12; C83 12.05 2.22 15.75; C84 12.60 1.82 14.42; C85 11.19 1.28 16.41; H86 11.66 3.86 17.10; H87 12.50 4.31 15.51; H88 12.51 0.74 14.30; H89 13.66 2.09 14.32; H90 11.23 0.24 16.09; H91 10.96 1.42 17.46; C92 9.65 4.59 14.74; O93 9.42 5.49 15.44; C94 8.82 2.73 16.49; O95 8.04 2.85 17.33; C96 8.69 1.59 14.11; O97 7.42 1.96 14.05"}, "reactions": [{"sort": "scission of its Ru–CO bond", "equation": "Ru(tmm)(CO)₃ → Ru(tmm)(CO)₂* + CO*, with further changes of bonds", "reacting_bonds": {"where_the_path's_search_began": "with the molecule's Ru brought to a Si atom bonded to four Ni and one Si, and its C to a Si atom bonded to four Ni and one Si", "bonds_to_break": ["Ru81–C96"], "pairs_that_the_search_drew_together": ["Ru81–Si73", "C96–Si79"]}, "outcome": "One saddle was found on the path.", "values": [{"quantity": "barrier, from the bound molecule to the highest saddle", "eV": {"r²SCAN+rVV10": 0.51, "optB88-vdW": 0.45, "rev-vdW-DF2": 0.41, "RPBE": 0.62}, "agreement": "The slab's 3 methods with dispersion span 0.10 eV, or 20% of r²SCAN+rVV10's value."}, {"quantity": "energy of the highest saddle, from the reactants apart", "eV": {"r²SCAN+rVV10": -1.48, "optB88-vdW": -1.14, "rev-vdW-DF2": -1.15, "RPBE": 0.89}, "agreement": "The slab's 3 methods with dispersion agree on the sign, and span 0.34 eV, or 23% of r²SCAN+rVV10's value. RPBE, without dispersion, has the opposite sign to r²SCAN+rVV10."}, {"quantity": "reaction energy with all the products on the surface, from the reactants apart", "eV": {"r²SCAN+rVV10": -2.29, "optB88-vdW": -1.77, "rev-vdW-DF2": -1.78, "RPBE": 0.39}, "agreement": "The slab's 3 methods with dispersion agree on the sign, and span 0.52 eV, or 23% of r²SCAN+rVV10's value. RPBE, without dispersion, has the opposite sign to r²SCAN+rVV10."}], "states": [{"state": "the path's start", "is": "a minimum", "energy_eV": -1.98, "lengths_Å": {"Ru81–C96": 1.93, "Ru81–Si73": 2.95, "C96–Si79": 2.0}, "bonded_neighbours_Å": {"Si73": "C84 1.99, Ni71 2.33, Ni65 2.41, Ni53 2.44, Ni49 2.44, Si61 2.47, Ru81 2.95", "Si79": "C96 2.00, Ni68 2.28, Ni55 2.40, Ni49 2.41, Ni72 2.52, Si58 2.56", "Ru81": "C94 1.83, C96 1.93, C92 2.09, C83 2.16, C85 2.18, C82 2.44, Si73 2.95", "C96": "O97 1.32, Ru81 1.93, Si79 2.00"}, "bader_charges_e": {"Si73": 0.73, "Si79": 0.72, "Ru81": 0.78, "C96": -0.03, "sum over the atoms from the gas": -1.85}, "work_function_eV": 4.46, "dipole_e_Å": 0.31, "other_bonds_since_the_reactants": "Ni71–C92, Si73–C84 and Si75–O97 formed, and Ru81–C84 parted"}, {"state": "the saddle", "is": "a saddle", "energy_eV": -1.48, "lengths_Å": {"Ru81–C96": 2.03, "Ru81–Si73": 2.86, "C96–Si79": 1.86}, "imaginary_wavenumber_per_cm": 107, "bonded_neighbours_Å": {"Si73": "C84 1.92, Ni71 2.33, Ni65 2.39, Ni53 2.46, Ni49 2.47, Si61 2.46, Ru81 2.86", "Si79": "C96 1.86, Ni68 2.28, Ni72 2.36, Ni49 2.40, Ni55 2.54, Ru81 2.57, Si58 2.57", "Ru81": "C94 1.88, C96 2.03, C92 2.08, C85 2.24, C83 2.28, C82 2.36, Si79 2.57, Si73 2.86", "C96": "O97 1.31, Si79 1.86, Si75 2.37, Ru81 2.03"}, "bader_charges_e": {"Si73": 0.81, "Si79": 0.88, "Ru81": 0.6, "C96": -0.15, "sum over the atoms from the gas": -2.17}, "work_function_eV": 4.45, "dipole_e_Å": 0.31, "other_bonds_since_the_reactants": "Ni71–C92, Si73–C84, Si75–C96 and Si75–O97 formed, and Ru81–C84 parted"}, {"state": "the path's end", "is": "a minimum", "energy_eV": -2.29, "lengths_Å": {"Ru81–C96": 3.5, "Ru81–Si73": 2.54, "C96–Si79": 1.88}, "bonded_neighbours_Å": {"Si73": "C84 1.93, Ni65 2.38, Ni71 2.39, Ni53 2.50, Ni49 2.62, Si61 2.45, Ru81 2.54", "Si79": "C96 1.88, Ni72 2.36, Ni49 2.44, Ni68 2.54, Ni55 2.82, Ru81 2.42, Si58 2.56", "Ru81": "C94 1.90, C92 1.94, C83 2.22, C85 2.26, C82 2.28, Si79 2.42, Si73 2.54", "C96": "O97 1.41, Si79 1.88, Si60 2.00, Ni68 2.04, Ni55 2.04"}, "bader_charges_e": {"Si73": 0.81, "Si79": 1.02, "Ru81": 0.35, "C96": -0.96, "sum over the atoms from the gas": -3.26}, "work_function_eV": 4.63, "dipole_e_Å": 0.2, "other_bonds_since_the_reactants": "Ni55–C96, Si60–C96, Ni68–C96, Ni71–C92, Si73–C84, Si75–O97 and Si79–Ru81 formed, and Ru81–C84 parted"}], "vibrations_at_its_top": {"method": "r²SCAN+rVV10, harmonic, with imaginary wavenumbers written as negative", "moving_atoms": "C7H6NiO3RuSi3", "zero_point_energy_less_the_reactants_eV": -0.05, "wavenumbers_per_cm": [3225, 3176, 3132, 3069, 3016, 2996, 2051, 1852, 1528, 1476, 1424, 1388, 1338, 1224, 1124, 1078, 1033, 976, 958, 930, 871, 826, 785, 718, 692, 627, 591, 550, 523, 507, 483, 451, 429, 418, 400, 363, 358, 347, 319, 317, 308, 298, 287, 281, 272, 246, 230, 223, 222, 215, 199, 180, 174, 161, 144, 131, 109, 96, 87, 73, 60, 47, -107]}, "positions_Å": {"the saddle": "Ni49 0.06 1.66 11.39; Ni53 2.55 1.08 11.18; Ni55 -2.49 1.10 11.19; Si58 0.92 -0.52 11.17; Si61 3.43 3.29 11.14; Ni65 2.45 4.97 12.46; Ni68 -2.65 -1.41 12.63; Ni71 -0.13 4.09 12.83; Ni72 -0.09 -2.14 12.50; Si73 1.76 2.71 12.85; Si75 -3.62 2.71 12.61; Si79 -0.91 0.04 12.88; Ru81 -0.36 1.89 14.57; C82 1.09 2.65 16.27; C83 1.75 1.76 15.41; C84 2.74 2.32 14.45; C85 1.21 0.45 15.25; H86 0.58 2.29 17.16; H87 1.37 3.69 16.27; H88 3.58 1.63 14.28; H89 3.15 3.26 14.82; H90 1.67 -0.19 14.49; H91 0.83 -0.09 16.11; C92 -0.95 3.89 14.59; O93 -1.34 4.65 15.38; C94 -1.37 1.43 16.09; O95 -2.00 1.15 17.01; C96 -2.07 1.27 13.68; O97 -3.23 1.77 14.03", "the path's end": "Ni49 0.08 1.66 11.38; Ni53 2.56 1.08 11.16; Ni55 -2.49 1.20 10.99; Si58 0.87 -0.51 11.17; Si60 -3.78 -0.62 11.39; Si61 3.44 3.28 11.12; Ni65 2.50 4.95 12.44; Ni68 -2.61 -1.74 12.98; Ni71 -0.06 4.04 12.80; Ni72 -0.07 -2.10 12.51; Si73 1.91 2.70 12.94; Si75 -3.57 2.58 12.56; Si79 -0.84 0.08 12.98; Ru81 0.01 1.85 14.41; C82 1.21 2.53 16.22; C83 2.00 1.72 15.38; C84 3.03 2.35 14.47; C85 1.57 0.39 15.15; H86 0.69 2.10 17.06; H87 1.45 3.59 16.30; H88 3.89 1.70 14.30; H89 3.39 3.29 14.89; H90 2.13 -0.20 14.42; H91 1.13 -0.19 15.95; C92 -1.10 3.42 14.58; O93 -1.79 4.13 15.20; C94 -1.19 0.94 15.58; O95 -1.89 0.41 16.31; C96 -2.69 0.29 12.81; O97 -3.29 1.27 13.63"}, "notes_on_the_results": {"doubts": ["By the path's end, Si45–Si60 parted too. The energies include that."]}}], "other_sorts_that_were_searched": [{"sort": "scission of one of its C–H bonds", "equation": "Ru(tmm)(CO)₃ → C₇H₅O₃Ru* + H*, by C–H scission", "outcome": "Its path starts from a molecule that has already opened or lost a ligand, so it gives no barrier for the whole molecule."}, {"sort": "scission of its Ru–tmm bond", "equation": "Ru(tmm)(CO)₃ → Ru(CO)₃* + tmm*", "outcome": "The potential ranked it behind those above, so DFT didn't follow it."}], "rates": {"about": "Rates are by transition-state theory, from each named method's energies on r²SCAN+rVV10's structures, with a value for each temperature. The spread is the range of the methods' logarithms. rev-vdW-DF2 and optB88-vdW are close kin, so their agreement shows little. Gases are ideal, with their translation, rigid rotation, symmetry number and spin. Calculated vibrations are r²SCAN+rVV10's harmonic ones, of the whole molecule and of the surface's light atoms that it engages. A small imaginary one counts as real, and any under 50 cm⁻¹ is raised to that. Every site is taken to cover 0.2 nm², to match the calculated one, to ignore its neighbours and to trap each molecule that strikes it while it's empty. Desorption follows from that by detailed balance. “At once” marks a constant over kT/h, about 10¹³ s⁻¹, where this theory fails and no spread is given. A reaction's rate is how fast an unreacted site is converted for good, if that were its only reaction. A product can fall back until its by-product leaves, or until a further step uses it up, which is assumed to take a second. Only the time that a site spends unreacted is counted, so a rate can exceed that step's. The rate includes the wait for a molecule, so it can't exceed the collisions, and methods that all reach that limit may still differ on the barrier. Tunnelling, other conformers and a weakly bound molecule's free gliding are left out, so the spread isn't the whole error. These are single steps on an ideal face, and not rates of growth.", "celsius": [150, 250, 350, 450], "gas_pressure_Pa": 10, "log10_collisions_with_a_site_per_second": [4.2, 4.2, 4.1, 4.1], "the_whole_molecule": {"vibrations": "calculated", "entropy_of_adsorption_J_per_mol_K_at_250_C_and_1_bar": -221, "desorption": {"log10_prefactor_per_second_at_250_C": 19.5, "arrhenius_activation_energy_eV_at_250_C": {"r²SCAN+rVV10": 1.94, "rev-vdW-DF2": 1.52, "optB88-vdW": 1.55}, "log10_rate_constant_per_second": {"r²SCAN+rVV10": [-3.7, 0.7, 3.7, 5.9], "rev-vdW-DF2": [1.4, 4.9, 7.2, 8.9], "optB88-vdW": [1.0, 4.6, 7.0, 8.7], "spread": [5.1, 4.2, 3.5, 3.0]}}, "log10_share_of_sites_taken_if_it_did_not_react": {"r²SCAN+rVV10": [0.0, 0.0, -0.1, -1.8], "rev-vdW-DF2": [0.0, -0.8, -3.1, -4.8], "optB88-vdW": [0.0, -0.6, -2.8, -4.6], "spread": [0.0, 0.8, 3.0, 3.0]}}, "reactions": [{"equation": "Ru(tmm)(CO)₃ → Ru(tmm)(CO)₂* + CO*, with further changes of bonds", "note": "By r²SCAN+rVV10 at 150 °C its product mostly falls back, so its rate rests on the assumed further step, and would be higher if that is quicker, as when its parts move apart on the metal or one of them desorbs.", "vibrations": "calculated", "over_its_transition_state_from_the_bound_molecule": {"log10_prefactor_per_second_at_250_C": 12.9, "arrhenius_activation_energy_eV_at_250_C": {"r²SCAN+rVV10": 0.49, "rev-vdW-DF2": 0.39, "optB88-vdW": 0.43}, "log10_rate_constant_per_second": {"r²SCAN+rVV10": [7.0, 8.1, 8.9, 9.4], "rev-vdW-DF2": [8.2, 9.1, 9.7, 10.2], "optB88-vdW": [7.7, 8.7, 9.4, 9.9], "spread": [1.2, 1.0, 0.8, 0.8]}}, "log10_reverse_rate_constant_per_second": {"r²SCAN+rVV10": [3.4, 5.2, 6.5, 7.4], "rev-vdW-DF2": [5.5, 7.0, 8.0, 8.7], "optB88-vdW": [5.6, 7.0, 8.0, 8.7], "spread": [2.2, 1.8, 1.5, 1.3]}, "log10_rate_of_first_reaching_its_product_per_site_per_second": {"r²SCAN+rVV10": [4.2, 4.2, 4.1, 4.1], "rev-vdW-DF2": [4.2, 4.2, 4.1, 4.1], "optB88-vdW": [4.2, 4.2, 4.1, 4.1], "spread": [0.0, 0.0, 0.0, 0.0]}, "log10_rate_per_site_per_second": {"r²SCAN+rVV10": [3.5, 2.9, 2.2, 0.3], "rev-vdW-DF2": [2.7, 1.4, -1.3, -3.3], "optB88-vdW": [2.2, 1.1, -1.4, -3.4], "spread": [1.3, 1.8, 3.6, 3.7]}}]}, "notes_on_the_results": {"doubts": ["This five-layer slab takes a (1×2) distortion of up to 0.5 Å, which is calculated and not a measured one, and an adsorbate can change it.", "The bound molecule has a bond far longer than in the gas (Ru–C, by 24%), so it's only loosely called whole.", "The lowest pose, at -2.51 eV in r²SCAN+rVV10, has one of the molecule's own bonds open. It isn't taken as the bound molecule, as a reaction's path opens such a bond on its way. That can be easy, and a molecule that settles in that pose is held more firmly, and may face higher barriers, than is given."]}, "run_times": ["placing of the adsorbate's starts, by geometry alone: 4 s on 4 vCPUs (AMD EPYC).", "relaxations with a learned potential, and not DFT, 2 runs (97 atoms): 3 to 41 s each on one shared H100.", "anneals by molecular dynamics, and relaxations with a learned potential, and not DFT, 3 runs (97 atoms): 45 to 65 s each on one shared H100.", "search for poses with the learned potential PET-MAD-S 1.6.0 and D3 (97 atoms): 1,640 s on 16 vCPUs (AMD EPYC).", "r²SCAN+rVV10 relaxation, with the learned potential PET-MAD choosing the steps, 8 runs (80 to 97 atoms): 109 to 1,793 s each on 16 vCPUs (AMD EPYC, Intel Xeon).", "r²SCAN+rVV10 single point, with a search for lower electronic states, 10 runs (80 to 97 atoms): 621 to 1,026 s each on 16 vCPUs (AMD EPYC, Intel Xeon).", "r²SCAN+rVV10 relaxation of a molecule in the DFT code, with the learned potential PET-MAD choosing the steps (17 atoms): 42 s on 8 vCPUs (AMD EPYC).", "r²SCAN+rVV10 single point of a molecule in the DFT code, with a search for lower electronic states (17 atoms): 45 s on 8 vCPUs (AMD EPYC).", "search for the step's paths with the learned potential PET-MAD and D3(BJ), 3 runs (97 atoms): 3,339 to 9,097 s each on 16 vCPUs (AMD EPYC).", "r²SCAN+rVV10 search for saddles and their ends in the DFT code, with the learned potential PET-MAD choosing the steps, 2 runs (97 atoms): 2,206 to 2,335 s each on 32 vCPUs (AMD EPYC, Intel Xeon).", "rev-vdW-DF2 single point of a molecule in the DFT code, with a search for lower electronic states (17 atoms): 36 s on 8 vCPUs (AMD EPYC).", "optB88-vdW single point of a molecule in the DFT code, with a search for lower electronic states (17 atoms): 38 s on 8 vCPUs (AMD EPYC).", "RPBE single point of a molecule in the DFT code, with a search for lower electronic states (17 atoms): 17 s on 8 vCPUs (AMD EPYC).", "rev-vdW-DF2 single point, with a search for lower electronic states, 2 runs (80 to 97 atoms): 240 to 532 s each on 16 vCPUs (AMD EPYC).", "optB88-vdW single point, with a search for lower electronic states, 2 runs (80 to 97 atoms): 406 to 695 s each on 16 vCPUs (AMD EPYC, Intel Xeon).", "RPBE single point, with a search for lower electronic states, 2 runs (80 to 97 atoms): 244 to 296 s each on 16 vCPUs (AMD EPYC).", "rev-vdW-DF2 single points on 3 structures in the DFT code, with a search for lower electronic states, 2 runs (97 atoms): 877 to 991 s each on 16 vCPUs (AMD EPYC).", "optB88-vdW single points on 3 structures in the DFT code, with a search for lower electronic states, 2 runs (97 atoms): 1,058 to 1,441 s each on 16 vCPUs (AMD EPYC).", "RPBE single points on 3 structures in the DFT code, with a search for lower electronic states, 2 runs (97 atoms): 2,485 to 3,335 s each on 16 vCPUs (Intel Xeon).", "r²SCAN+rVV10 search for saddles and their ends in the DFT code, with the learned potential PET-MAD choosing the steps, 2 runs (97 atoms): 5,409 to 7,880 s each on 16 vCPUs (AMD EPYC).", "r²SCAN+rVV10 force constants by finite differences in the DFT code, 9 runs (80 to 97 atoms): 637 to 6,808 s each on 16 vCPUs (AMD EPYC, Intel Xeon).", "r²SCAN+rVV10 force constants by finite differences in the DFT code (17 atoms): 810 s on 8 vCPUs (AMD EPYC)."]}